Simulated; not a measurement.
{"formula": "C12H8Cl6O2", "space_group": "P-1", "property": "effective masses", "method": {"name": "r²SCAN+rVV10 without spin–orbit coupling or phonons, as the bare bands' conductivity masses, averaged over each edge's carriers at 300 K", "program": "The DFT code and BoltzTraP2 26.3.1"}, "notes": ["A carrier's mass is the harmonic mean over directions.", "The distance to the next band is the least at one k-point, among the states within 0.1 eV of the edge.", "A density-of-states mass gives the effective density of states at 300 K, and can lie under the conductivity mass where a band isn't parabolic.", "Values are capped at 50 mₑ. A heavier mass is only rough, and the interpolation's noise can make it far too light.", "Coordinates of k are in the reciprocal axes of the conventional cell.", "The remaining notes are on the crystal's structure and ground state.", "In a crystal of molecules, the gap in r²SCAN+rVV10 was typically 35 to 45% narrower than by G₀W₀ in our tests."], "structure": {"cell": {"a": 7.881, "b": 8.202, "c": 11.362, "alpha": 89.74, "beta": 85.89, "gamma": 76.08}, "sites": [["C", "2i", 0.0265, 0.3206, 0.3027], ["C", "2i", 0.0892, 0.1418, 0.2561], ["C", "2i", 0.1337, 0.4091, 0.2519], ["C", "2i", 0.1543, 0.1763, 0.1279], ["C", "2i", 0.2666, 0.0635, 0.3114], ["C", "2i", 0.268, 0.0971, 0.4402], ["C", "2i", 0.2709, 0.2888, 0.1723], ["C", "2i", 0.3339, 0.274, 0.7808], ["C", "2i", 0.3757, 0.1957, 0.4612], ["C", "2i", 0.3936, 0.1648, 0.2513], ["C", "2i", 0.4146, 0.2506, 0.5772], ["C", "2i", 0.4682, 0.2449, 0.3515], ["H", "2i", 0.1917, 0.0454, 0.5071], ["H", "2i", 0.2428, 0.2297, 0.8418], ["H", "2i", 0.3039, 0.9293, 0.2897], ["H", "2i", 0.3005, 0.4109, 0.7788], ["H", "2i", 0.3904, 0.8051, 0.6473], ["H", "2i", 0.4482, 0.3814, 0.3454], ["H", "2i", 0.4678, 0.23, 0.8064], ["H", "2i", 0.4966, 0.0845, 0.1941], ["O", "2i", 0.3149, 0.2067, 0.667], ["O", "2i", 0.4744, 0.6723, 0.4097], ["Cl", "2i", 0.0141, 0.7162, 0.959], ["Cl", "2i", 0.0646, 0.9814, 0.7309], ["Cl", "2i", 0.1357, 0.6212, 0.5895], ["Cl", "2i", 0.1309, 0.6129, 0.2739], ["Cl", "2i", 0.2736, 0.9927, 0.0502], ["Cl", "2i", 0.3823, 0.3831, 0.0624]], "relaxed_in": "r²SCAN+rVV10", "starting_structure": "a measured one from the Crystallography Open Database"}, "values": {"electron_mass_mₑ": 12, "electron_masses_by_direction_mₑ": {"at 3° from b": 4.7, "at 5° from the normal to the bc plane": 24, "normal to the ab plane": "over 50"}, "electron_density_of_states_mass_mₑ": 7.9, "effective_density_of_conduction_states_at_300_K_per_cm3": 5.5e+20, "conduction_bottom_at": "zone-boundary point k = (0.5, 0.5, 0.5)", "distance_to_the_next_conduction_band_eV": 0.31, "hole_mass_mₑ": 15, "hole_masses_by_direction_mₑ": {"at 2° from c": 5.7, "at 4° from the normal to the ac plane": 48, "at 5° from a": "over 50"}, "hole_density_of_states_mass_mₑ": 11, "effective_density_of_valence_states_at_300_K_per_cm3": 9e+20, "valence_top_at": "zone-boundary point k = (0.5, 0, 0.5)", "distance_to_the_next_valence_band_eV": 0.14}, "ground_state": {"method": "r²SCAN+rVV10", "program": "dft", "energy_above_hull_meV_per_atom": 270, "magnetic_order": "none"}, "notes_on_the_results": {"notes": ["Electrons, whose edge lies at the zone-boundary point k = (0.5, 0.5, 0.5): 4.73 mₑ at 3° from b, 24.4 at 5° from the normal to the bc plane and 2600 normal to the ab plane, with a harmonic mean of 11.9. Their density-of-states mass, with all bands and valleys, is 7.86 mₑ. At the edge's own wavevector, the next band lies 0.52 eV higher. Among the states within 0.1 eV of the edge, that vertical distance falls to about 0.31 eV.", "Holes, whose edge lies at the zone-boundary point k = (0.5, 0, 0.5): 5.67 mₑ at 2° from c, 48.1 at 4° from the normal to the ac plane and 130 at 5° from a, with a harmonic mean of 14.6. Their density-of-states mass, with all bands and valleys, is 10.8 mₑ. At the edge's own wavevector, the next band lies 0.26 eV lower. Among the states within 0.1 eV of the edge, that vertical distance falls to about 0.14 eV."], "on_the_method": {"known_error": "We have no test on crystals of molecules or on bands as narrow as its electrons' and holes', whose masses depend strongly on the functional, and whose real carriers often hop as small polarons."}}, "run_times": {"this_property": ["r²SCAN+rVV10 single point with band energies, 5 runs (56 atoms, 12 k-points): from 10 s (bands at 1 k-point) to 98 s (bands at 320 k-points) on 16 vCPUs, summing to 4.6 min.", "BoltzTraP2, band interpolation and Boltzmann transport (56 atoms, 5 bands, 289 irreducible k-points): 2 s on 4 vCPUs (AMD EPYC).", "Together these used 73 vCPU-minutes."]}}